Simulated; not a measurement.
{"formula": "Ca3Si2As4", "space_group": "P2_1/c", "property": "effective masses", "method": {"name": "r²SCAN without spin–orbit coupling or phonons, as the bare bands' conductivity masses, averaged over each edge's carriers at 300 K", "program": "The DFT code and BoltzTraP2 26.3.1", "known_error": "In our tests against HSE06 with spin–orbit coupling, r²SCAN's mean masses were 8% off for the electrons of 12 semiconductors and 13% off for the holes of nine, which were mostly too light."}, "notes": ["A carrier's mass is the harmonic mean over directions.", "The distance to the next band is the least at one k-point, among the states within 0.1 eV of the edge.", "Coordinates of k are in the reciprocal axes of the conventional cell.", "The remaining notes are on the crystal's structure and ground state.", "The gap in r²SCAN is typically 20 to 30% too narrow, by our tests."], "caution": "The crystal's structure or ground state is in some doubt; see the notes after the results.", "values": {"electron_mass_mₑ": 0.53, "electron_masses_by_direction_mₑ": {"at 14° from the normal to the bc plane": 0.32, "at 14° from c": 0.63, "along b": 1.1}, "electron_density_of_states_mass_mₑ": 1.4, "effective_density_of_conduction_states_at_300_K_per_cm3": 4e+19, "conduction_bottom_at": "zone-boundary point k = (0.5, 0, −0.5)", "distance_to_the_next_conduction_band_eV": 0.0, "hole_mass_mₑ": 0.69, "hole_masses_by_direction_mₑ": {"along b": 0.57, "at 23° from the normal to the bc plane": 0.57, "at 23° from c": 1.2}, "hole_density_of_states_mass_mₑ": 0.77, "effective_density_of_valence_states_at_300_K_per_cm3": 1.7e+19, "valence_top_at": "Γ", "distance_to_the_next_valence_band_eV": 0.13}, "structure": {"cell": {"a": 7.285, "b": 17.685, "c": 7.149, "beta": 111.63}, "sites": [["Ca", "4e", 0.2192, 0.1838, 0.0128], ["Ca", "4e", 0.2549, 0.0602, 0.5114], ["Ca", "4e", 0.2612, 0.5595, 0.5027], ["Si", "4e", 0.2121, 0.6296, 0.0298], ["Si", "4e", 0.3153, 0.7402, 0.9203], ["As", "4e", 0.0082, 0.5616, 0.7522], ["As", "4e", 0.0385, 0.687, 0.2227], ["As", "4e", 0.4967, 0.1972, 0.7716], ["As", "4e", 0.4977, 0.5678, 0.2417]], "relaxed_in": "r²SCAN", "starting_structure": "a measured one from the Crystallography Open Database"}, "ground_state": {"method": "r²SCAN", "program": "dft", "energy_above_hull_meV_per_atom": 0, "magnetic_order": "none"}, "notes_on_the_results": {"notes": ["The conduction band comes within 0.02 eV of its bottom at Γ too.", "Two bands meet at the conduction bottom.", "The remaining notes are on the crystal's structure and ground state.", "Learned potentials relaxed some other structures of this formula and put them higher, and DFT didn't calculate them, so one may still be lower."]}, "run_times": {"this_property": ["r²SCAN single point with band energies, 6 runs (36 atoms, 12 k-points): from 26 s (bands at 30 k-points) to 8.0 min (bands at 320 k-points) on 16 vCPUs (AMD EPYC), summing to 20 min.", "r²SCAN single point with band energies (36 atoms, 12 k-points, bands at 1 k-point): 32 s on 4 vCPUs (AMD EPYC).", "BoltzTraP2, band interpolation and Boltzmann transport (36 atoms, 8 bands, 674 irreducible k-points): 18 s on 4 vCPUs (AMD EPYC).", "Together these used 5.4 vCPU-hours."]}}